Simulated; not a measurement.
{"series": "Guests making the same hops into vacancies of amorphous TaC, in which only the guest changes", "guest": "Ga", "host": "amorphous TaC", "what": "One Ga atom on a site of Ta, hopping into a vacancy of that site's element beside it. A real glass needn't diffuse by vacancies, which can close up, above all when it's warm.", "method": "Plane-wave PAW DFT in our DFT code, in neutral cells at the host's own lattice, with a Gaussian smearing of 0.1 eV and no vibrational terms. r²SCAN relaxed the atoms to about 0.025 eV/Å, and ran climbing-image elastic bands to 0.06, at the one k-point (¼, ¼, ¼) and without the program's default test that a top has only one unstable direction. Its energies are single points with a search for lower electronic states, on a shifted 2×2×2 mesh, with a smooth cutoff centred on 510 eV, and are extrapolated to no smearing. PBEsol and RPBE have the same structures, scaled to the host's volume in that functional, with no relaxation or search of their own, so a very low barrier can come out negative. They start from r²SCAN's state, or for a foreign guest from V to Ni afresh, with a moment on it.", "search": "The learned potential PET-MAD-S 1.6 tried 24 random vacancies, each with up to three of its nearest like atoms. 20 stayed open at both ends of a hop with a barrier, and each took its easiest such hop. r²SCAN ran 12 of them for the host's own atom, and these are among those that it confirmed. So they aren't a fair sample of all its sites, and probably favour that atom over a guest. A guest starts from that atom's band. The potential also relaxed three bowed paths for it, and r²SCAN ran the lowest that went another way, if that was about as low. Other neighbours' hops, and the vacancy's way back round the guest, weren't tried.", "definitions": "The substitution energy is that of exchanging a host atom for the guest, with both elements as reservoirs. It and the binding count from any lower state to which the host relaxed once its atom was put back (host_settled_by_eV). A vacancy's formation energy is against its own element too. The binding is positive where the guest makes the vacancy cheaper to form. The barrier is the path's top over its start. The activation over the host's own atom is the guest's barrier, less that atom's on the same hop and less the binding. An element's reference is its crystal, relaxed in each functional: orthorhombic (α) Ga; body-centred cubic Ta. A rate is (kT/h) exp(−barrier/kT), with that prefactor assumed, for a guest that is already at the start. It ignores the hop back, and so is no rate of diffusion. Neighbours lie within 0.45 Å of the sum of the two covalent radii. Charges and volumes are Bader's, and are null where the program warned of unstable basins at or beside the guest, and for Be, whose charges proved erratic. Moments are Hirshfeld's, and in a host that is otherwise no magnet a small one on the cell alone may be an artefact. atoms_near lists those within 3.6 Å of the guest, by their x, y and z from it in Å. band is at the one k-point, and gives each image's distance of the guest from its start in Å, and its energy in eV. Of the other bands, an unfinished one was usually stopped as too high, so its top is no saddle, and one to no well ends under 0.05 eV below its top. band's_warnings are the program's own codes. estimated_change_at_a_relaxed_volume_eV comes from the pressures and the bulk modulus, and isn't included in any value.", "lab_check": "This sort of host hasn't been checked. In metallic glasses, changes between guests in the main method's mean activation over the host's own atom missed those in measured activation energies of diffusion by 105% of their size.", "known_errors": "Sites differ, and one guest's barriers in one host scatter by a median 60% of their mean. A missed path leaves a barrier too high. Twice as many bowed paths from another seed moved 48 barriers by a mean of 0.000 eV (0.0% of their mean size). Going from the one k-point to the mesh moved 1309 barriers of voids and vacancies by a mean of 0.05 eV (5% of their mean size), and a 3×3×3 mesh then moved 16 voids' barriers by a mean of 0.02 eV (1% of their mean size). VASP's r²SCAN, on the same structures, differed from 23 barriers by a mean of 0.005 eV (0.5% of their mean size). The test of a top's order left 13 voids' barriers unchanged, 12 of them in metallic glasses. Three more, in trial cells of nitrides, gave no comparison, as the repeat found a lower start. No larger cell was tried.", "the_host": {"cells": "3 periodic cells with no surface, chosen from four or five for a low energy and no strong Bragg peak, though so small a cell can be partly ordered or demixed. Learned potentials quenched them from the melt (NEP89, under 1 GPa, at about 800 K/ps; PET-MAD-S 1.6 at about 400 K/ps). The learned PET-MAD-S 1.6 annealed each briefly and kept whichever of 440 or more local disturbances, swaps of unlike atoms among them, lowered it, and r²SCAN relaxed it to about zero stress. Such a glass can still settle further, and a deposited film can be more porous, less pure or crystalline.", "atoms_in_a_cell": {"C": 56, "Ta": 56}, "in_r²SCAN_without_spin": {"density_g_cm3": 13.17, "one_cell's_rough_bulk_modulus_GPa": 240, "states_at_the_Fermi_level_per_eV_and_atom": 0.29, "mean_Bader_charges_e": {"C": -1.66, "Ta": 1.66}}}, "over_the_hops": {"on_Ta_sites": {"substitution_energy_eV": {"count": 4, "mean": {"r²SCAN": 2.89, "PBEsol": 2.91, "RPBE": 2.76}, "r²SCAN's_range": [2.64, 3.2], "r²SCAN's_standard_error": 0.12, "methods'_agreement_beyond_0.05_eV": {"on_each_member's_sign": {"agree": 4, "disagree": 0}, "on_each_pair's_order": {"agree": 4, "disagree": 0, "too_close_to_tell": 2}}}, "activation_over_the_host's_own_atom_eV": {"count": 2, "mean": {"r²SCAN": -1.72, "PBEsol": -1.81, "RPBE": -1.71}, "r²SCAN's_range": [-1.54], "r²SCAN's_standard_error": 0.18, "methods'_agreement_beyond_0.05_eV": {"on_each_member's_sign": {"agree": 2, "disagree": 0}, "on_each_pair's_order": {"agree": 1, "disagree": 0}}}}}, "hops": [{"hop": 1, "cell": 1, "between_sites_of": "Ta", "doubts": ["Some of these results are doubtful; see the notes after them."], "substitution_energy_eV": {"r²SCAN": 2.64, "PBEsol": 2.7, "RPBE": 2.52}, "activation_over_the_host's_own_atom_eV": {"r²SCAN": -1.54, "PBEsol": -1.72, "RPBE": -1.53}, "barrier_of_the_host's_own_atom_eV": {"r²SCAN": 0.95, "PBEsol": 1.05, "RPBE": 0.99}, "in_r²SCAN": {"with_no_vacancy": {"distance_from_the_site_Å": 0.4, "neighbours": {"C": {"count": 3, "shortest_Å": 2.08, "mean_Å": 2.25}, "Ta": {"count": 6, "shortest_Å": 2.8, "mean_Å": 2.95}}, "charge_e": 0.59, "volume_Å³": 13.6, "moment_μB": 0.0}, "at_the_start": {"neighbours": {"C": {"count": 1, "shortest_Å": 1.96, "mean_Å": 1.96}, "Ta": {"count": 4, "shortest_Å": 2.75, "mean_Å": 3.1}}, "charge_e": 0.65, "volume_Å³": 15.4, "moment_μB": 0.0, "atoms_near": "C -1.00 0.37 1.64; C -1.62 -1.18 -1.53; C 0.98 2.18 -0.82; C 1.75 -0.78 1.96; Ta 0.14 -1.90 -1.99; Ta 1.25 -2.66 1.02; Ta -0.03 -0.88 3.12; Ta 1.54 1.18 -2.64; C 3.08 0.25 -1.31; C -2.38 1.81 -1.70; Ta 0.41 3.33 0.88; C -0.08 -3.43 -0.50; Ta 3.36 -0.72 0.61; Ta -1.57 0.33 -3.15; Ta -2.24 -2.74 -0.26"}, "at_the_top": {"neighbours": {"C": {"count": 3, "shortest_Å": 1.96, "mean_Å": 2.12}, "Ta": {"count": 5, "shortest_Å": 3.04, "mean_Å": 3.16}}, "charge_e": 0.99, "volume_Å³": 13.9, "moment_μB": 0.0, "atoms_near": "C -0.55 -0.03 1.88; C -1.02 -1.44 -1.15; C 1.41 1.73 -0.54; C -1.90 1.39 -1.40; Ta 0.57 -2.35 -1.84; Ta -1.09 -0.02 -2.93; Ta -0.33 2.77 -1.52; Ta 2.00 0.75 -2.39; Ta 0.86 2.94 1.13; C 2.19 -1.19 2.17; C -2.88 0.46 -1.67; Ta -1.74 -3.10 -0.01; C -1.29 2.90 1.68; Ta 0.42 -1.26 3.34; C 0.89 -0.94 -3.35"}, "moving_most_across_the_top": "the guest", "at_the_end": {"neighbours": {"C": {"count": 4, "shortest_Å": 1.95, "mean_Å": 2.18}, "Ta": {"count": 4, "shortest_Å": 3.0}}, "charge_e": 1.15, "volume_Å³": 12.8, "moment_μB": 0.0}, "jump_Å": 1.03, "neighbours_left_behind": 3, "other_atoms_that_moved_over_1_Å": [], "band": [[0.0, 0.0], [0.2, 0.01], [0.3, 0.05], [0.5, 0.09], [0.7, 0.11], [0.9, 0.09], [1.0, 0.09]], "moved_with_spin": false, "rise_in_the_cell's_pressure_from_start_to_top_GPa": -0.06, "estimated_change_at_a_relaxed_volume_eV": {"barrier": 0.0}}, "notes_on_the_results": {"doubts": ["The end lies under 0.05 eV below the top, on the band or in the single points, so the guest may fall straight back.", "At the end, the guest lies over 1 Å from its place in the hop of the host's own atom."]}}, {"hop": 2, "cell": 2, "between_sites_of": "Ta", "no_binding": "The guest's places with and without the vacancy are 2.4 Å apart, so the difference between two sites would count as binding.", "doubts": ["At the start, the guest lies over 1 Å from its place in the hop of the host's own atom."], "substitution_energy_eV": {"r²SCAN": 2.79, "PBEsol": 2.82, "RPBE": 2.75}, "barrier_of_the_host's_own_atom_eV": {"r²SCAN": 1.48, "PBEsol": 1.48, "RPBE": 1.42}, "vacancy's_formation_energy_with_no_guest_eV": {"r²SCAN": 2.58, "PBEsol": 2.63, "RPBE": 2.32}, "in_r²SCAN": {"with_no_vacancy": {"distance_from_the_site_Å": 0.2, "neighbours": {"C": {"count": 4, "shortest_Å": 2.11, "mean_Å": 2.15}, "Ta": {"count": 7, "shortest_Å": 2.74, "mean_Å": 2.98}}, "charge_e": 1.05, "volume_Å³": 10.7, "moment_μB": 0.0}, "at_the_start": {"neighbours": {"C": {"count": 4, "shortest_Å": 2.03, "mean_Å": 2.08}, "Ta": {"count": 5, "shortest_Å": 2.7, "mean_Å": 2.91}}, "charge_e": 1.15, "volume_Å³": 10.6, "moment_μB": 0.0, "atoms_near": "C -1.46 -1.39 -0.19; C 1.54 -1.21 0.57; C 0.18 1.48 -1.49; C 0.15 1.42 1.59; C -0.02 0.50 2.64; Ta 0.24 -2.69 -0.09; Ta 1.71 2.11 -0.08; Ta -1.28 2.54 -0.21; Ta -2.97 0.01 -0.03; Ta -1.40 0.96 -2.84; C 3.20 0.74 -0.64; Ta -1.67 -1.82 -2.34; C 0.37 -2.69 -2.15; Ta -1.98 1.56 2.50"}, "at_the_top": {"neighbours": {"C": {"count": 4, "shortest_Å": 1.99, "mean_Å": 2.07}, "Ta": {"count": 6, "shortest_Å": 2.78, "mean_Å": 2.91}}, "charge_e": 1.05, "volume_Å³": 10.5, "moment_μB": 0.0, "atoms_near": "C 1.68 -1.07 -0.06; C -1.28 -1.37 -0.78; C 0.16 0.28 2.04; C 0.57 1.92 0.90; C 0.38 1.54 -2.16; Ta 0.40 -2.66 -0.70; Ta -2.72 0.09 -0.61; Ta -0.88 2.62 -0.73; Ta -1.58 1.44 1.90; Ta 1.96 1.94 -0.83; Ta 2.21 -1.49 1.97"}, "moving_most_across_the_top": "C, 2.2 Å from the guest", "jump_Å": 1.15, "neighbours_left_behind": 2, "other_atoms_that_moved_over_1_Å": ["C 1.3"], "band": [[0.0, 0.0], [0.3, 0.16], [0.6, 1.03], [0.7, 0.55], [0.7, 0.35], [0.8, 0.11], [1.0, 0.07], [1.1, 0.06], [1.1, 0.32], [1.1, 0.33], [1.1, 0.31]], "band's_warnings": ["neb_end_point"], "other_bands'_tops_eV": ["1.04"], "moved_with_spin": false, "rise_in_the_cell's_pressure_from_start_to_top_GPa": 0.63, "estimated_change_at_a_relaxed_volume_eV": {"barrier": 0.03}}, "notes_on_the_results": {"doubts": ["At the end, a host atom lies over 1 Å from its place in the hop of the host's own atom."]}}, {"hop": 3, "cell": 2, "between_sites_of": "Ta", "doubts": ["Some of these results are doubtful; see the notes after them."], "substitution_energy_eV": {"r²SCAN": 3.2, "PBEsol": 3.05, "RPBE": 2.99}, "barrier_of_the_host's_own_atom_eV": {"r²SCAN": 1.49, "PBEsol": 1.47, "RPBE": 1.4}, "vacancy's_formation_energy_with_no_guest_eV": {"PBEsol": 3.8, "RPBE": 3.34}, "in_r²SCAN": {"with_no_vacancy": {"distance_from_the_site_Å": 0.2, "neighbours": {"C": {"count": 4, "shortest_Å": 2.19, "mean_Å": 2.28}, "Ta": {"count": 6, "shortest_Å": 2.77, "mean_Å": 2.99}}, "charge_e": 0.88, "volume_Å³": 11.9, "moment_μB": 0.0}, "at_the_start": {"neighbours": {"C": {"count": 4, "shortest_Å": 1.95, "mean_Å": 2.17}, "Ta": {"count": 5, "shortest_Å": 2.78, "mean_Å": 3.12}}, "charge_e": 1.22, "volume_Å³": 12.1, "moment_μB": 0.0}, "at_the_top": {"neighbours": {"C": {"count": 3, "shortest_Å": 1.95, "mean_Å": 2.14}, "Ta": {"count": 5, "shortest_Å": 2.8, "mean_Å": 3.13}}, "charge_e": 1.11, "volume_Å³": 12.9, "moment_μB": 0.0}, "moving_most_across_the_top": "C, 3.9 Å from the guest", "at_the_end": {"neighbours": {"C": {"count": 4, "shortest_Å": 1.88, "mean_Å": 2.03}, "Ta": {"count": 4, "shortest_Å": 2.89, "mean_Å": 3.2}}, "charge_e": 1.34, "volume_Å³": 10.6, "moment_μB": 0.0}, "jump_Å": 2.37, "neighbours_left_behind": 8, "other_atoms_that_moved_over_1_Å": [], "band": [[0.0, 0.0], [0.1, 0.04], [0.1, 0.08], [0.2, -0.19], [0.5, -0.25], [1.0, -0.27], [1.4, -0.3], [1.8, -0.52], [2.3, -0.93], [2.4, -0.61], [2.4, -0.59]], "band's_warnings": ["neb_end_point"], "moved_with_spin": false, "rise_in_the_cell's_pressure_from_start_to_top_GPa": 0.22, "estimated_change_at_a_relaxed_volume_eV": {"barrier": 0.01}}, "notes_on_the_results": {"doubts": ["The motion across the top is chiefly that of other atoms, so the barrier of the hopping atom's own step may differ.", "Between its ends the band dips 0.3 eV below both, so the barrier isn't that of leaving the lowest state on the way."]}}, {"hop": 4, "cell": 3, "between_sites_of": "Ta", "no_barrier": "From both sites the guest relaxed to within 1 Å of one place, so it makes no hop between them.", "doubts": ["At the start, the guest lies over 1 Å from its place in the hop of the host's own atom."], "substitution_energy_eV": {"r²SCAN": 2.92, "PBEsol": 3.08, "RPBE": 2.78}, "barrier_of_the_host's_own_atom_eV": {"r²SCAN": 1.77, "PBEsol": 1.96, "RPBE": 1.72}, "vacancy's_formation_energy_with_no_guest_eV": {"r²SCAN": 3.44, "PBEsol": 4.07, "RPBE": 3.24}, "in_r²SCAN": {"with_no_vacancy": {"distance_from_the_site_Å": 0.7, "neighbours": {"C": {"count": 2, "shortest_Å": 2.09, "mean_Å": 2.21}, "Ta": {"count": 6, "shortest_Å": 2.66, "mean_Å": 2.96}}, "charge_e": 0.38, "volume_Å³": 15.2, "moment_μB": 0.0}, "at_the_start": {"neighbours": {"C": {"count": 2, "shortest_Å": 2.03, "mean_Å": 2.1}, "Ta": {"count": 5, "shortest_Å": 2.76, "mean_Å": 2.99}}, "charge_e": 0.56, "volume_Å³": 16.5, "moment_μB": 0.0, "atoms_near": "C -1.74 0.68 0.78; C 0.61 -0.56 -2.02; Ta 1.40 -1.47 1.87; C 0.38 -2.83 0.34; Ta -1.35 -0.26 2.59; Ta 1.75 -2.10 -1.09; Ta -2.40 1.84 -0.82; Ta -0.69 0.71 -3.01; C 2.22 2.28 1.11; C 1.38 2.41 -1.96; Ta 2.38 0.65 -2.48; C -2.69 0.35 -2.24; Ta 1.50 1.46 2.86"}}}], "run_times": ["r²SCAN relaxations and elastic bands in our DFT code, for a hop into a vacancy, 4 runs (111 atoms): 25 to 54 s each on one H200.", "searches for lower electronic states, and single points in r²SCAN, PBEsol and RPBE, in our DFT code, 6 runs (111 to 112 atoms): 33 to 118 s each on one H200.", "a search for paths on the learned potential PET-MAD-S 1.6, 4 runs (111 atoms): 510 to 913 s each on 4 vCPUs (AMD EPYC).", "r²SCAN relaxations and elastic bands in our DFT code, for a hop into a vacancy, 4 runs (111 atoms): 17 to 98 s each on one H100.", "searches for lower electronic states, and single points in r²SCAN, PBEsol and RPBE, in our DFT code, 9 runs (111 to 112 atoms): 33 to 102 s each on one H100.", "r²SCAN relaxations in our DFT code, of a guest on the host's site, 4 runs (112 atoms): 199 to 373 s each on 8 vCPUs (AMD EPYC, AMD EPYC 9755, Intel Xeon).", "r²SCAN relaxation of an element's crystal in our DFT code, 2 runs (1 to 4 atoms): 11 to 23 s each on 8 vCPUs (AMD EPYC).", "PBEsol relaxation of an element's crystal in our DFT code, 2 runs (1 to 4 atoms): 8 to 18 s each on 8 vCPUs (AMD EPYC).", "RPBE relaxation of an element's crystal in our DFT code, 2 runs (1 to 4 atoms): 9 to 18 s each on 8 vCPUs (AMD EPYC)."]}